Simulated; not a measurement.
{"formula": "TaW", "space_group": "Imma", "property": "phonon spectrum", "method": {"name": "harmonic phonons by finite displacements in r²SCAN", "program": "The DFT code for the forces and phonopy 4.13 for the interpolation, with our own scripts for the force constants and sums", "known_error": "In our tests on crystals that r²SCAN makes metals without moments, the entropy at 298 K was typically 2% from the measured one and at worst 13% too low (13 crystals), the highest optical frequency at Γ, without any longitudinal shift, typically 4% and at worst 14% (14), and the zone's boundary wasn't tested."}, "notes": ["The force constants are from frozen waves at 12 distinct wavevectors, on a superlattice that is at least 11 Å across.", "The electrons are smeared by 0.15 eV, which weakens any anomaly that comes from the Fermi surface.", "The sums over the modes are given whether or not the crystal survives to each temperature, and leave out anharmonicity, thermal expansion and the electrons' part.", "The k-points can move a metal's low modes far: in our tests a denser mesh raised one by half in one metal, and made a large imaginary one real in another.", "An instability that the Fermi surface causes between the calculated wavevectors could be missed, as could a weak one to a uniform strain.", "The Debye temperature is that of a Debye spectrum with the same mean frequency, and can lie far from the usual one, which rests on the sound waves.", "The dispersion's lines are in the reciprocal axes of the conventional cell, and run from Γ up to the wave that doubles the primitive cell. A point with * is interpolated, which is least sure for the lowest branches, and can make a real mode imaginary.", "Wavevectors q are in the reciprocal axes of the conventional cell.", "The values leave out spin–orbit coupling."], "values": {"has_imaginary_modes": false, "highest_frequency_cm-1": 203, "optical_frequencies_at_gamma_cm-1": [135, 152, 157, 165, 176, 176, 198, 200, 202], "frequencies_at_zone_boundary_cm-1": {"q = (0, 0, 1)": [83, 84, 93, 93, 138, 148, 150, 167, 191, 196, 198, 200], "q = (0, 1/2, 1/2)": [92, 96, 99, 101, 145, 149, 155, 162, 164, 177, 190, 193], "q = (1/2, 0, 1/2)": [122, 130, 133, 137, 147, 158, 161, 166, 174, 182, 191, 193], "q = (1/2, 1/2, 0)": [139, 139, 140, 140, 146, 146, 165, 165, 192, 192, 199, 199]}, "dispersion_cm-1": {"(ζ, 0, 0)": {"ζ = 0": [0, 0, 0, 135, 152, 157, 165, 176, 176, 198, 200, 202], "ζ = 1/4*": [49, 58, 123, 139, 143, 158, 158, 178, 185, 186, 187, 195], "ζ = 1/2": [120, 122, 141, 144, 147, 152, 165, 167, 170, 189, 191, 194], "ζ = 3/4*": [107, 108, 111, 113, 148, 168, 170, 171, 179, 179, 192, 194], "ζ = 1": [83, 84, 93, 93, 138, 148, 150, 167, 191, 196, 198, 200]}, "(0, ζ, 0)": {"ζ = 0": [0, 0, 0, 135, 152, 157, 165, 176, 176, 198, 200, 202], "ζ = 1/4*": [30, 48, 84, 143, 150, 153, 157, 158, 161, 196, 197, 203], "ζ = 1/2": [89, 94, 121, 121, 122, 124, 150, 166, 166, 189, 191, 201], "ζ = 3/4*": [91, 91, 96, 96, 129, 146, 165, 168, 182, 188, 189, 199], "ζ = 1": [83, 84, 93, 93, 138, 148, 150, 167, 191, 196, 198, 200]}, "(0, 0, ζ)": {"ζ = 0": [0, 0, 0, 135, 152, 157, 165, 176, 176, 198, 200, 202], "ζ = 1/4*": [20, 23, 41, 132, 145, 153, 172, 172, 181, 197, 198, 200], "ζ = 1/2": [40, 47, 80, 124, 129, 147, 169, 182, 186, 188, 197, 199], "ζ = 3/4*": [61, 71, 106, 111, 116, 144, 168, 171, 189, 194, 197, 199], "ζ = 1": [83, 84, 93, 93, 138, 148, 150, 167, 191, 196, 198, 200]}}, "density_of_states": {"bin_width_cm-1": 20, "percent_of_modes": [0, 1, 2, 3, 5, 7, 15, 22, 18, 28, 0]}, "mean_frequency_cm-1": 152, "mean_frequency_by_element_cm-1": {"Ta": 149, "W": 154}, "debye_temperature_of_the_mean_frequency_K": 291, "widest_gap_cm-1": 0, "zero_point_energy_meV_per_atom": 28.2, "vibrational_free_energy_meV_per_atom": {"50 K": 28, "100 K": 24, "200 K": 5, "298 K": -25, "600 K": -162, "1000 K": -403}, "vibrational_entropy_J_per_K_mol_atoms": {"50 K": 2.7, "100 K": 11.0, "200 K": 25.0, "298 K": 34.3, "600 K": 51.3, "1000 K": 63.9}, "isochoric_heat_capacity_J_per_K_mol_atoms": {"50 K": 6.9, "100 K": 16.9, "200 K": 22.5, "298 K": 23.8, "600 K": 24.7, "1000 K": 24.8}, "isochoric_specific_heat_at_298_K_J_per_g_K": 0.13, "mean_on_site_force_constant_N_per_m": {"Ta": 252, "W": 272}, "rms_displacement_along_one_axis_at_298_K_Å": {"Ta": 0.054, "W": 0.052}, "rms_displacement_along_one_axis_at_0_K_Å": {"Ta": 0.026, "W": 0.026}, "rms_displacement_by_axis_at_298_K_Å": {"Ta": {"a": 0.055, "b": 0.054, "c": 0.052}, "W": {"a": 0.052, "b": 0.052, "c": 0.052}}}, "structure": {"cell": {"a": 3.219, "b": 4.527, "c": 9.244}, "sites": [["Ta", "4e", 0, 0.25, 0.12], ["W", "4e", 0, 0.25, 0.6306]], "relaxed_in": "r²SCAN", "starting_structure": "a calculated one from the Open Quantum Materials Database"}, "ground_state": {"method": "r²SCAN", "program": "dft", "energy_above_hull_meV_per_atom": 0, "magnetic_order": "none"}, "notes_on_the_results": {"notes": ["The zone's boundary is listed only where a wave doubles the cell. The softest mode there has 53% of its kinetic energy on Ta and 47% on W, and moves the atoms mostly along a.", "The spectrum has no gap wider than 6 cm⁻¹."]}, "run_times": {"this_property": ["r²SCAN single point (4 atoms, 3,072 k-points): 20 s on 4 vCPUs (AMD EPYC).", "r²SCAN single point, 41 runs: from 21 s (4 atoms, 3,072 k-points) to 2.0 min (16 atoms, 768 k-points) on 16 vCPUs (AMD EPYC), summing to 48 min.", "phonopy, phonon spectrum and thermal properties from given force constants (4 atoms): 2 s on 4 vCPUs (AMD EPYC).", "phonopy, phonon density of states from given force constants (4 atoms): 2 s on 4 vCPUs (AMD EPYC).", "phonopy, phonon dispersion from given force constants (4 atoms): 2 s on 4 vCPUs (AMD EPYC).", "Together these used 13 vCPU-hours."]}}